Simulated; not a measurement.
{"fragment": "SiH3N(CH3)2", "formula": "SiC2H9N", "covered_by": "F*, 12 in the cell, or 12.3 a nm²", "face": "CsCl-type RuSi(110)", "about": "Part of a network of reactions for the thermal atomic layer deposition of RuSi on itself. The slab was cut from the crystal at rev-vdW-DF2's lattice (a = 2.931 Å), and is 6.3 Å thick, with its lowest 50% of atoms held and Ru and Si outermost. In rev-vdW-DF2 it had the lowest surface energy of 8 endings of 5 low-index faces that aren't polar, each in its smallest cell, at chemical potentials midway between those of the film's equilibria with its two neighbouring solids. In rev-vdW-DF2's tests of this slab with Cl, CO and an adatom, a finer k-mesh than the energies' moved an energy of adsorption by up to 0.03 eV (1.5%), a wider cell (where the site was the same) by 0.02 eV (1.1%), and more held layers by 0.04 eV (2.2%), where the percentages are of those energies' mean size. The film is taken to be this form of the crystal, though it may grow in another, or be amorphous.", "method": "Plane-wave PAW DFT in our DFT code. rev-vdW-DF2 made the structures and vibrations, from starts that learned potentials proposed, and r²SCAN+rVV10, optB88-vdW and RPBE are single points on those structures. optB88-vdW is close kin to rev-vdW-DF2, so their agreement shows little. RPBE has no dispersion, so it binds large fragments too weakly, to the slab and to each other. A star marks what is adsorbed. Energies are electronic, with no zero-point energy unless they say so. PET-MAD ran with D3 dispersion. The slab is Ru32Si32, with its lowest 32 atoms held, in a cell of 0.97 nm² by 25 Å, with a dipole correction. Its k-mesh is 2×2 shifted for structures and 3×3 for energies, which are extrapolated from a Gaussian smearing of 0.2 eV. Each energy had a search for lower electronic states. rev-vdW-DF2's also tested for a magnet, and the other methods have spin only where it found one. In a bond or a structure the slab's atoms are marked (s) and the layer's (l), and z is from the slab's highest atom under the layer alone. Atoms count as bonded within 1.22 times the sum of their covalent radii plus 0.1 Å, and hollows of different stacking aren't told apart. Wavenumbers are with the slab held still, so by the reduced mass the stretch of a bond to one of its atoms is too low, by up to about half where that atom is much the lighter. The layer is held still too, so the stretch of a heavy atom's bond to one of its light atoms can be several times too low. The layer's copies are spectators, and whatever the equation names is added to them. Every structure has that same count, which stay whole on the slab but are arranged anew, and its energy is taken against the layer alone, as its own search arranged it, which needn't be the lowest way. What is added can squeeze the spectators into the rest of a small cell, which can cost more than on a wide face at this coverage. Only a metal atom that is added, bare or in a complex, may bond to spectators, and not if one of its ligands is their like. Any other bond to one counts as another species, and so as another step. Whether such a layer would form, or last at a process's temperature, isn't tested here.", "the_layer_alone_in_rev-vdW-DF2": {"copies_by_their_bonds": {"F to 1 Si": 10, "F to 1 Ru and 1 Si": 2}, "it_rebuilds_the_face": "It moves atoms of the slab by up to about 1.7 Å."}, "known_errors": ["Against 9 binding energies of H, O and small molecules on Ru, Rh and Ir, derived from measurements, the mean absolute error was 0.33 eV (29% of the mean size) in rev-vdW-DF2, 0.49 (43%) in r²SCAN+rVV10, 0.33 (29%) in optB88-vdW and 0.29 (25%) in RPBE. In rev-vdW-DF2, all of them were too strong. RPBE's error is mostly that of NH₃ and two alkanes, which it binds too weakly or not at all. In rev-vdW-DF2, 7 differences between them of over 0.2 eV (0.61 on average) were 25% off, and 100% had the right sign. So rev-vdW-DF2 missed our pass mark (0.2 eV and 25%, with differences under 50% off and 85% right in sign). Trends between faces are barely tested. No measured case had a halogen, a precursor or a large ligand, or was on Mo or a compound.", "That check is of clean faces. Among spectators only two values were checked, water's binding among O on Ru and CO's barrier to burning among O on Rh (with 0.44 of a layer, against the measured 0.5), and the mean absolute error was 0.18 eV (20% of the mean size) in rev-vdW-DF2, 0.33 (37%) in r²SCAN+rVV10, 0.18 (21%) in optB88-vdW and 0.27 (30%) in RPBE. These are too few for a pass.", "A lower arrangement may exist. A fragment that is no step's reactant has seldom had such a start.", "Of 161 random states and tops on covered faces, a search twice as long from another seed found one lower by over 0.1 eV for 29 (18%), by 1.12 eV at most, and only a higher one for 25. It found one for 1 of the 2 that had none.", "In 14 random cases with no spin in the narrower cells, VASP's r²SCAN+rVV10 gave the saddles' heights over their two ends within 0.008 eV of this program's on average (1.0% of their mean size), and 0.04 eV at worst."], "search": "The learned potential PET-MAD relaxed 112 starts, and then 64 changes to the lowest. The starts brought the free molecule down onto the layer or into a hole in it, or took its poses from the clean face, so a lower form may lie behind a barrier. Some were set aside, as it broke up (12 starts); one of the slab's atoms left its site (7 starts); it bonded to a spectator (2 starts). Another learned potential relaxed the lowest again. DFT relaxed 6 of the proposed structures.", "reaction": "SiH3N(CH3)2(g) → SiH3N(CH3)2*", "its_energy_eV": {"covered": {"r²SCAN+rVV10": -1.56, "optB88-vdW": -1.41, "RPBE": -0.06, "signs": "agree"}, "clean": {"rev-vdW-DF2": -2.11, "r²SCAN+rVV10": -2.32, "optB88-vdW": -1.94, "RPBE": -0.89}}, "rise_from_the_clean_face_eV": {"r²SCAN+rVV10": 0.77, "optB88-vdW": 0.54, "RPBE": 0.82, "signs": "agree"}, "in_rev-vdW-DF2": {"bonded": "Si to 2 Ru and 1 Si; H to 1 Ru (×2)", "bonded_on_the_clean_face": "N to 1 Si; Si to 2 Ru and 1 Si; H to 1 Ru (×2)", "bonds_to_the_slab_Å": {"Si10–Ru(s)": [2.43, 2.62], "Si10–Si(s)": [2.9], "H11–Ru(s)": [1.64], "H12–Ru(s)": [1.66]}, "own_bonds_Å": {"C1–N5": 1.46, "N5–C6": 1.45, "N5–Si10": 1.72, "Si10–H11": 1.83, "Si10–H12": 1.77, "Si10–H13": 1.48}, "bader_charge_e": 0.45, "bader_charges_e": {"C1": 0.33, "N5": -1.41, "C6": 0.36, "Si10": 2.18}, "work_function_eV": {"the_layer_alone": 6.87, "with_it": 5.76}, "wavenumbers_cm-1": "63 74 91 171 177 202 225 249 308 369 394 434 535 647 707 852 920 970 1041 1048 1071 1113 1160 1259 1397 1421 1422 1437 1441 1466 1803 1911 2202 2908 2913 2956 2963 3014 3088", "to_the_nearest_spectators_Å": ["H11–F(l) 2.19", "H12–F(l) 2.38", "H12–F(l) 2.49"], "structure_Å": "C1 0.00 0.00 3.15; H2 -1.05 0.00 2.82; H3 0.35 -1.05 3.19; H4 0.05 0.43 4.16; N5 0.84 0.78 2.23; C6 2.22 0.88 2.68; H7 2.22 1.27 3.71; H8 2.71 -0.11 2.69; H9 2.79 1.55 2.05; Si10 0.08 1.26 0.77; H11 1.63 2.09 0.26; H12 -0.40 -0.36 0.25; H13 -1.26 1.61 1.30; Si(s) -1.37 2.99 -1.04; Ru(s) 0.93 2.44 -1.18; Ru(s) -0.40 -0.13 -1.39; F(l) 3.83 2.15 0.20; F(l) -1.32 -2.54 0.52; F(l) 1.14 -2.24 0.76"}, "doubts": ["Some of these results are doubtful; see the notes after them."], "notes_on_the_results": {"doubts": ["SiH3N(CH3)2*, with the layer, moves an atom of the slab by about 1.97 Å, so it doesn't simply lie on the face as that was cut.", "In rev-vdW-DF2 1 of 6 starts of SiH3N(CH3)2* didn't stay as they were. The lowest of those became SiH2N(CH3)2* + H*, 0.65 eV above the given state, which may be short-lived.", "On PET-MAD 16 of 112 starts of SiH3N(CH3)2* broke up, so it may split where it reaches the slab, as most of those starts put it in a ready hole in the layer. Its state is only the lowest that stayed whole.", "On PET-MAD 52 of 112 starts of SiH3N(CH3)2* on the clean face broke up, so it may split as it lands. Its state is only the lowest that stayed whole."]}, "run_times": ["a search for a fragment's layers with the learned potential PET-MAD (84 atoms): 1,757 s on 16 vCPUs (AMD EPYC).", "anneals by molecular dynamics, and relaxations with a learned potential, and not DFT (76 atoms): 115 s on one shared H100.", "relaxations with a learned potential, and not DFT, 2 runs (76 to 89 atoms): 1 to 3 s each on one shared H100.", "rev-vdW-DF2 relaxation of a slab in our DFT code, 11 runs (76 to 89 atoms): 64 to 762 s each on 16 vCPUs (AMD EPYC, Intel Xeon).", "rev-vdW-DF2 single point on a slab in our DFT code, with a search for lower electronic states, 10 runs (76 to 89 atoms): 19 to 1,016 s each on 16 vCPUs (AMD EPYC, Intel Xeon).", "a search for a fragment's poses with the learned potential PET-MAD (77 atoms): 728 s on 16 vCPUs (AMD EPYC).", "a search for a fragment's poses among spectators with the learned potential PET-MAD (89 atoms): 2,419 s on 16 vCPUs (Intel Xeon).", "r²SCAN+rVV10 single point on a slab in our DFT code, with a search for lower electronic states, 5 runs (76 to 89 atoms): 136 to 907 s each on 16 vCPUs (AMD EPYC, Intel Xeon).", "optB88-vdW single point on a slab in our DFT code, with a search for lower electronic states, 5 runs (76 to 89 atoms): 36 to 229 s each on 16 vCPUs (AMD EPYC, Intel Xeon).", "RPBE single point on a slab in our DFT code, with a search for lower electronic states, 5 runs (76 to 89 atoms): 21 to 483 s each on 16 vCPUs (AMD EPYC, Intel Xeon).", "rev-vdW-DF2 force constants of an adsorbate by finite differences in our DFT code, 3 runs (89 atoms): 266 to 709 s each on 16 vCPUs (AMD EPYC).", "rev-vdW-DF2 relaxation with a molecule's height held in our DFT code, with the learned potential PET-MAD choosing the steps, 2 runs (89 atoms): 102 to 205 s each on 16 vCPUs (AMD EPYC, Intel Xeon)."]}